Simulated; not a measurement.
{"formula": "La3PtGe3", "space_group": "C2/m", "property": "relaxed structure and formation energy", "method": {"name": "r²SCAN", "program": "dft", "known_error": "On alloys and other crystals with few anions or none in our tests, it missed measured formation enthalpies by 0.05 eV per atom and volumes by 1.5% on average. Its competing phases and elements may have used any of our builds. Put on one zero, their energies agreed within 0.13 meV per atom in nine of ten, but about one magnetic run in fifty ended in another state."}, "notes": ["The values with spin–orbit coupling rest on a further run, with no atom moved and the spins started along c. All the others leave it out.", "The hull is built from a list of measured and predicted phases of these elements, in the same method. Most of those were relaxed by a learned potential and then loosely by DFT, which in a few left the potential's cell as it was.", "In our tests the cohesive energies of 22 transition metals missed by 0.4 eV per atom on average, and a compound carries its elements' errors in proportion.", "The states at the Fermi level are averaged over about 0.1 eV.", "A label such as La1 counts that element's sites, in the structure's order.", "The formation energy is relative to double hcp La, fcc Pt and diamond Ge.", "Our list of phases has no other structure of this formula, so none was compared.", "r²SCAN can give a metal moments that are too large, or that the real one lacks, and can choose the wrong order."], "caution": "Some of these results are doubtful; see the notes after them.", "values": {"formation_energy_eV_per_atom": -1.05, "energy_above_hull_meV_per_atom": 14, "cohesive_energy_eV_per_atom": 5.21, "band_gap_eV": 0.0, "states_at_fermi_level_per_eV_per_atom": 0.32, "unenhanced_sommerfeld_coefficient_mJ_per_K2_per_mol_of_atoms": 0.76, "density_g_per_cm3": 7.78, "volume_Å3_per_atom": 25.3, "magnetic_order": "ferromagnetic", "kind_of_order_is_decided_in_this_method": false, "net_moment_μB_per_formula_unit": 0.86, "formation_energy_with_spin_orbit_eV_per_atom": -1.046, "band_gap_with_spin_orbit_eV": 0.0, "states_at_fermi_level_with_spin_orbit_per_eV_per_atom": 0.33, "dimensions_of_bonding": 3, "is_polar": false, "nearest_neighbours_Å": {"Ge–Ge": 2.51, "Pt–Ge": 2.56, "La–Pt": 3.08, "La–Ge": 3.1}, "neighbours": {"La1": "7 Ge at 3.15 to 3.46 Å, 4 Pt (1 at 3.23, 1 at 3.28 and 2 at 3.34 Å) and 1 La at 3.93 Å", "La2": "7 Ge at 3.17 to 3.28 Å and 6 La (1 at 3.83, 3 at 3.88 and 2 at 3.95 Å)", "La3": "2 Pt at 3.08 Å, 6 Ge at 3.10 to 3.27 Å and 4 La (3 at 3.88 and 1 at 3.93 Å)", "Pt": "3 Ge (2 at 2.56 and 1 at 2.64 Å) and 6 La at 3.08 to 3.34 Å", "Ge1": "1 Ge at 2.51 Å, 2 Pt at 2.56 Å and 6 La at 3.10 to 3.46 Å", "Ge2": "2 Ge at 2.64 Å (107° apart) and 7 La at 3.17 to 3.28 Å", "Ge3": "1 Ge at 2.64 Å, 1 Pt at 2.64 Å (Ge–Ge–Pt 103°) and 7 La at 3.21 to 3.35 Å"}, "lowest_mixture_of_other_formulas": [{"formula": "La3Pt2Ge4", "space_group": "C2/m", "share_of_atoms": 0.482, "formation_energy_eV_per_atom": -1.111, "structure_is_by_analogy": true}, {"formula": "La4Ge3", "space_group": "I-43d", "share_of_atoms": 0.375, "formation_energy_eV_per_atom": -0.974, "structure_is_by_analogy": true}, {"formula": "La3Pt2Ge3", "space_group": "Cmcm", "share_of_atoms": 0.143, "formation_energy_eV_per_atom": -1.146, "structure_is_from": "Alexandria"}], "energy_above_that_mixture_meV_per_atom": 14}, "structure": {"cell": {"a": 11.296, "b": 4.462, "c": 15.265, "beta": 112.96}, "sites": [["La", "4i", 0.0863, 0, 0.3987], ["La", "4i", 0.1009, 0, 0.9243], ["La", "4i", 0.2664, 0, 0.2243], ["Pt", "4i", 0.2135, 0, 0.6318], ["Ge", "4i", 0.3836, 0, 0.4451], ["Ge", "4i", 0.3893, 0, 0.9257], ["Ge", "4i", 0.4429, 0, 0.7722]], "relaxed_in": "r²SCAN", "before_relaxation": {"source": "a guess, made by putting other elements into a known structure and scaling its cell", "space_group": "C2/m", "cell": {"a": 11.123, "b": 4.524, "c": 14.67, "beta": 109.91}, "sites": [["La", "4i", 0.0319, 0, 0.3782], ["La", "4i", 0.1014, 0, 0.9238], ["La", "4i", 0.2428, 0, 0.2272], ["Pt", "4i", 0.2513, 0, 0.6119], ["Ge", "4i", 0.3656, 0, 0.4612], ["Ge", "4i", 0.3784, 0, 0.9253], ["Ge", "4i", 0.47, 0, 0.7704]]}}, "notes_on_the_results": {"notes": ["DFT reaches this structure both by itself and after a learned potential has taken the relaxation's first steps. No distortion of lower symmetry was looked for, except any that an order of spins or orbitals brings, so the crystal may be unstable against one.", "Another state ties with parallel spins, which are shown by convention.", "The crystal's relaxation moved far from the starting structure.", "The magnetic order is undecided, since the lowest states are too close to rank with confidence."]}, "run_times": {"relaxation_and_ground_state": ["The learned potential PET-MAD, first guess at the structure, which DFT may not use (14 atoms): 14 s on 4 vCPUs (Intel Xeon).", "r²SCAN single point, 2 runs (14 atoms, 36 k-points, spin-polarised): 27 to 28 s each on 4 vCPUs (AMD EPYC).", "r²SCAN single point, 17 runs: from 8 s (14 atoms, 120 k-points, light settings) to 1.7 min (28 atoms, 192 k-points, spin-polarised) on 16 vCPUs, summing to 11 min.", "r²SCAN relaxation, 2 runs (14 atoms, spin-polarised, 8 steps): 33 s (48 k-points) and 55 s (120 k-points) on 16 vCPUs (AMD EPYC).", "r²SCAN single point with band energies (14 atoms, 384 k-points, bands at 232 k-points, spin-polarised): 76 s on 16 vCPUs (AMD EPYC).", "r²SCAN single point with density of states (14 atoms, 64 k-points, 512-point k-mesh for the density of states, spin-polarised): 21 s on 16 vCPUs (AMD EPYC).", "r²SCAN+SOC single point with density of states (14 atoms, 64 k-points, 512-point k-mesh for the density of states): 2.3 min on 16 vCPUs (AMD EPYC).", "Together these used 4.5 vCPU-hours."]}}